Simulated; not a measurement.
{"material": "amorphous Si₉₁Mg₉ oxynitride with 60% N", "nominal_atomic_percent": {"Mg": 3.64, "N": 35.7, "O": 23.8, "Si": 36.85}, "how_its_cells_were_made": "The learned potential PET-MAD-S 1.6 cooled 6 melts of about 101 atoms (starting temperature 3800 to 4200 K) at 84 to 93 K/ps, with its pressure corrected to DFT's, to 45% of their starting temperature, and then to 300 K in a few ps. VASP, in r²SCAN+rVV10 without spin, then relaxed each glass's atoms and volume at 0 K. Springs kept the hot anions from pairing. So fast a quench leaves more disorder than a real glass has, and the composition may really crystallise or unmix.", "cell": "Number 2 of 6. One cell's values scatter about the glass's.", "atoms_in_the_cell": {"Mg": 4, "N": 36, "O": 24, "Si": 37}, "structure": {"method": "A learned potential's quench, last relaxed in r²SCAN+rVV10 by our DFT code.", "cubic_cell_side_angstrom": 10.562, "positions_angstrom": {"Mg": [[7.77, 8.55, 5.5], [3.83, 2.64, 8.28], [7.37, 4.85, 6.61], [6.01, 6.54, 4.08]], "N": [[7.64, 5.34, 3.01], [8.77, 7.41, 6.88], [8.5, 10.27, 9.86], [5.43, 4.73, 5.94], [8.38, 5.27, 8.34], [1.6, 7.99, 3.85], [10.43, 4.57, 3.04], [6.79, 5.42, 10.51], [5.54, 10.42, 3.16], [2.6, 10.3, 2.68], [4.2, 9.97, 7.13], [7.91, 0.08, 3.4], [10.13, 0.69, 7.36], [10.19, 1.6, 9.65], [1.69, 8.12, 0.86], [9.51, 1.37, 1.53], [0.82, 3.57, 8.3], [1.74, 0.48, 5.7], [1.02, 3.26, 5.65], [3.25, 6.92, 6.41], [3.92, 8.97, 4.71], [1.83, 2.37, 3.41], [6.39, 10.33, 5.89], [6.63, 8.88, 0.98], [0.74, 6.05, 6.79], [9.64, 6.98, 4.37], [5.99, 2.28, 4.27], [10.41, 9.46, 2.74], [1.79, 1.19, 0.67], [4.37, 4.01, 3.56], [6.14, 3.48, 1.57], [4.61, 7.36, 10.34], [2.19, 1.0, 8.35], [1.99, 7.14, 9.15], [7.12, 7.75, 9.11], [7.74, 2.82, 9.98]], "O": [[6.15, 10.26, 8.84], [3.62, 2.42, 5.64], [7.01, 8.18, 3.57], [5.17, 5.86, 8.23], [4.17, 8.44, 2.1], [3.26, 9.65, 9.97], [2.06, 5.06, 4.34], [5.56, 6.31, 2.0], [5.49, 1.95, 7.4], [10.05, 9.32, 5.4], [9.0, 4.95, 5.42], [3.07, 4.49, 7.31], [6.79, 1.06, 0.7], [5.94, 7.68, 5.95], [4.8, 2.62, 9.91], [4.12, 1.82, 2.03], [0.61, 3.52, 0.74], [10.04, 1.11, 4.42], [0.66, 9.79, 9.56], [9.82, 7.52, 9.44], [0.1, 6.02, 0.66], [1.68, 8.87, 7.12], [2.37, 5.15, 1.85], [3.92, 6.54, 3.84]], "Si": [[4.9, 3.35, 5.1], [6.5, 0.64, 4.34], [9.9, 0.01, 8.98], [6.66, 5.09, 1.67], [1.37, 4.38, 6.99], [5.09, 9.06, 5.93], [7.84, 4.43, 9.62], [2.04, 0.15, 9.87], [1.01, 3.81, 4.04], [8.56, 7.0, 8.48], [2.13, 2.02, 5.12], [4.28, 5.58, 6.89], [1.51, 9.0, 2.35], [2.58, 1.36, 2.19], [1.87, 7.26, 7.43], [0.56, 1.98, 8.22], [5.21, 2.79, 2.76], [5.63, 0.38, 7.45], [0.63, 7.25, 10.28], [8.36, 1.29, 0.13], [6.13, 2.5, 0.16], [6.89, 9.48, 2.61], [7.05, 9.32, 9.85], [9.77, 6.39, 6.03], [9.51, 0.41, 2.99], [0.01, 0.28, 5.75], [4.08, 9.65, 3.19], [3.23, 5.17, 3.25], [5.89, 6.6, 9.47], [3.0, 7.56, 4.77], [3.02, 8.05, 10.24], [5.34, 7.76, 1.25], [0.75, 4.87, 1.57], [9.1, 5.44, 3.75], [0.28, 1.97, 0.61], [10.52, 8.39, 4.11], [2.54, 10.31, 7.08]]}}, "density": {"method": "The volume that VASP's r²SCAN+rVV10 gave after the learned potential's quench.", "known_error": "It was 4% from the measured density (root mean square) in 45 oxide glasses and dense films.", "g_per_cm3": 2.85}, "thermal_conductivity": {"method": "Calculated by the harmonic theory of Allen and Feldman, in r²SCAN+rVV10 without spin, by our plane-wave PAW DFT code. That relaxed the cell's atoms again at its volume, to 0.003 eV/Å, and found its force constants by perturbation theory, at 500 eV and Γ. They were interpolated to 4×4×4 wavevectors, with the long-ranged forces of the Born charges. A mode's diffusivity sums its couplings to the others by the heat flux, and we gave that sum's delta function a Gaussian's standard deviation of 1.7 meV, which is four spacings of the lower half of the modes. The modes have Bose–Einstein statistics, and the structure is frozen at every temperature. Anharmonicity, the long free paths of sound waves, any electrons' heat and a film's interfaces are left out.", "known_error": "It usually reads low, and it failed its check on films. For about 55 bulk oxide glasses at room temperature, it gave a median 0.8 of the measured value, and 0.65 to 1.1 for eight in ten. About a quarter of those were measured as diffusivities, which we multiplied by our own heat capacities. For 19 oxide and nitride films the median was 0.8 too, but that range was 0.5 to 1.6, and it predicted the changes between one laboratory's films no better than assuming none. In–Zn and In–Ga–Zn oxides read 0.45 to 0.75, and no oxide of Hf or Zr could be checked. Other temperatures are nearly unchecked, and the cold values can be much lower still, as Si₃N₄'s was at 100 K.", "cautions": ["Some of these results are doubtful; see the notes after them."], "at_300_k_w_per_m_k": 1.16, "along_x_y_and_z_at_300_k_w_per_m_k": [1.09, 1.11, 1.28], "by_temperature_w_per_m_k": {"100 K": 0.448, "150 K": 0.707, "200 K": 0.903, "250 K": 1.05, "300 K": 1.16, "400 K": 1.31, "500 K": 1.4, "600 K": 1.46}, "notes_on_the_results": {"cautions": ["In this cell, halving or doubling the Gaussian changes the value at 100 K by 11%."]}}, "dielectric_response": {"method": "Perturbation theory in r²SCAN+rVV10 by our DFT code, on a shifted 2×2×2 mesh, with the ions' part from the harmonic modes at Γ. One soft mode can dominate that part in a cell.", "known_error": "These weren't themselves checked against measurements. In 356 oxide cells both constants were a median 2% above those of a method in VASP, whose static constant erred by about 25% against measured oxides. That one was 1.6 to 1.8 times too high for five of nine films with much La or Zr, and only 0.4 to 0.6 of the four highest measured constants, those of Nb₂O₅, SrTa₂O₆, LaLuO₃ and a bismuth borate.", "electronic_dielectric_constant": 3.37, "static_dielectric_constant": 7.68, "mean_born_charges_e": {"Mg": 2.18, "N": -2.27, "O": -1.93, "Si": 3.22}}, "run_times": ["r²SCAN+rVV10 relaxation, perturbation theory with a field and Allen–Feldman sums in our DFT code (101 atoms): 373 s on 16 vCPUs (AMD EPYC)."]}